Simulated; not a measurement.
{"fragment": "(CH3)3CN", "formula": "C4H9N", "face": "Al₃Ta(110)", "about": "Part of a network of reactions for the thermal atomic layer deposition of Al3Ta on itself. The slab was cut from the crystal at rev-vdW-DF2's lattice (a = 3.846, c = 8.550 Å), and is 8.1 Å thick, with its lowest 57% of atoms held and Al outermost. In rev-vdW-DF2 it had the lowest surface energy of 23 endings of 9 low-index faces that aren't polar, each in its smallest cell, at chemical potentials midway between those of the film's equilibria with its two neighbouring solids. In rev-vdW-DF2's tests of this slab with Cl, CO and an adatom, a finer k-mesh than the energies' moved an energy of adsorption by up to 0.01 eV (0.7%), a wider cell (where the site was the same) by 0.01 eV (0.6%), and more held layers by 0.04 eV (2.3%), where the percentages are of those energies' mean size.", "method": "Plane-wave PAW DFT. rev-vdW-DF2 made the structures and vibrations, from starts that learned potentials proposed, and r²SCAN+rVV10, optB88-vdW and RPBE are single points on those structures. optB88-vdW is close kin to rev-vdW-DF2, so their agreement shows little, and RPBE has no dispersion, so it binds large fragments too weakly. A star marks what is adsorbed. Each fragment is alone in its cell on a clean face, where a film that grows is crowded and rough. Energies are electronic, with no zero-point energy unless they say so. The slab is Al66Ta18, with its lowest 48 atoms held, in a cell of 1.40 nm² by 25 Å, with a dipole correction. Its k-mesh is 2×2 shifted for structures and 3×3 for energies, which are extrapolated from a Gaussian smearing of 0.2 eV. Each energy had a search for lower electronic states. rev-vdW-DF2's also tested for a magnet, and the other methods have spin only where it found one. Free molecules and solids were relaxed in rev-vdW-DF2 too, in cells and meshes of their own, and each method has one cutoff for them and the slab. Atoms count as bonded within 1.22 times the sum of their covalent radii plus 0.1 Å, and hollows of different stacking aren't told apart. Wavenumbers are with the slab held still, so by the reduced mass the stretch of a bond to one of its atoms is too low, by up to about half where that atom is much the lighter.", "search": "The learned potential PET-MAD relaxed 112 starts, which were made by docking it at random sites. It then tried 96 changes to the lowest. Another learned potential relaxed 144 more starts. DFT relaxed 2 of the proposed structures.", "known_errors": ["Against 9 binding energies of H, O and small molecules on Ru, Rh and Ir, derived from measurements, the mean absolute error was 0.33 eV (29% of the mean size) in rev-vdW-DF2, 0.49 (43%) in r²SCAN+rVV10, 0.33 (29%) in optB88-vdW and 0.29 (25%) in RPBE. In rev-vdW-DF2, all of them were too strong. RPBE's error is mostly that of NH₃ and two alkanes, which it binds too weakly or not at all. In rev-vdW-DF2, 7 differences between them of over 0.2 eV (0.61 on average) were 25% off, and 100% had the right sign. So rev-vdW-DF2 missed our pass mark (0.2 eV and 25%, with differences under 50% off and 85% right in sign). Trends between faces are barely tested. No measured case had a halogen, a precursor or a large ligand, or was on Mo or a compound.", "A random 75 early fragments were searched again, about three times as hard and from another seed. In rev-vdW-DF2 that found a state over 0.1 eV lower (3% of a mean formation energy) in 6 of them, by at most 0.8 eV. The larger ones among them had had about 50 to 65 starts on PET-MAD, where later ones have 112."], "first_starts_that_became_something_else_on_PET-MAD": {"CH3C(CH3)NCH3*": 19}, "formation_energy_eV": {"reaction": "4 CH4(g) + NH3(g) → (CH3)3CN* + 5 H2(g)", "rev-vdW-DF2": 1.54, "r²SCAN+rVV10": 1.92, "optB88-vdW": 1.38, "RPBE": 3.34, "range": "1.96 eV, 96% of their mean size (0.54 eV without RPBE)", "signs": "agree"}, "in_rev-vdW-DF2": {"bonded": "N to 2 Al and 1 Ta", "bonds_to_the_slab_Å": {"N14–Al(s)": [1.87, 1.87], "N14–Ta(s)": [2.45]}, "own_bonds_Å": {"C1–C5": 1.54, "C5–C6": 1.53, "C5–C10": 1.53, "C5–N14": 1.5}, "bader_charge_e": -1.56, "bader_charges_e": {"C1": 0.02, "C5": 0.35, "C6": 0.01, "C10": 0.01, "N14": -1.8}, "work_function_eV": {"clean": 4.01, "with_it": 3.72}, "d_band_centre_of_the_bonded_atoms_when_clean_eV": 0.47, "largest_move_of_a_slab_atom_Å": 0.14, "wavenumbers_cm-1": "52 84 88 157 216 230 264 268 296 361 395 476 510 645 758 878 897 907 917 1000 1007 1147 1191 1206 1335 1340 1367 1407 1413 1413 1433 1441 1442 2907 2910 2919 2967 2967 2978 2996 2997 3005", "structure_Å": "C1 0.00 0.00 3.06; H2 -0.90 -0.58 2.79; H3 0.88 -0.60 2.79; H4 0.00 0.15 4.15; C5 0.02 1.35 2.32; C6 -1.22 2.15 2.73; H7 -2.15 1.63 2.44; H8 -1.23 3.14 2.25; H9 -1.25 2.30 3.82; C10 1.27 2.13 2.74; H11 1.29 2.29 3.82; H12 1.31 3.11 2.24; H13 2.19 1.58 2.46; N14 0.02 1.05 0.85; Ta(s) 0.02 2.44 -1.16; Al(s) 1.50 0.27 0.03; Al(s) -1.47 0.26 0.03"}, "run_times": ["a search for a fragment's poses with the learned potential PET-MAD (98 atoms): 1,260 s on 16 vCPUs (Intel Xeon).", "relaxations with a learned potential, and not DFT (98 atoms): 27 s on one shared H100.", "rev-vdW-DF2 relaxation of a slab, 3 runs (84 to 98 atoms): 35 to 1,373 s each on 16 vCPUs (AMD EPYC, Intel Xeon).", "rev-vdW-DF2 single point on a slab, with a search for lower electronic states, 3 runs (84 to 98 atoms): 18 to 240 s each on 16 vCPUs (AMD EPYC).", "r²SCAN+rVV10 single point on a slab, with a search for lower electronic states, 2 runs (84 to 98 atoms): 126 to 257 s each on 16 vCPUs (AMD EPYC, Intel Xeon).", "optB88-vdW single point on a slab, with a search for lower electronic states, 2 runs (84 to 98 atoms): 29 to 91 s each on 16 vCPUs (AMD EPYC, Intel Xeon).", "RPBE single point on a slab, with a search for lower electronic states, 2 runs (84 to 98 atoms): 28 to 75 s each on 16 vCPUs (AMD EPYC, Intel Xeon).", "rev-vdW-DF2 force constants of an adsorbate by finite differences in the DFT code, 3 runs (98 atoms): 330 to 1,855 s each on 16 vCPUs (AMD EPYC, Intel Xeon)."]}